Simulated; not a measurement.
{"molecule": "BH2(NH3)", "what": "The cross section and rate for the ionisation of amminedihydridoboron by electrons, with its polarisability, in the gas", "formula": "H5BN", "ligands": {"NH3": "ammine"}, "about": "Each species is calculated as one molecule in vacuum, in its lowest form found. Molecules are chosen to fill series, and some have never been made.", "series": ["The ions of MH2(NH3), in the gas", "The ions of B(NH3)X2, in the gas", "The ions of BH2L (L neutral), in the gas", "The ions of BHₙ(NH3), in the gas"], "method": {"structure": "The lowest form found of the neutral, a doublet, from starts that the learned potential OrbMol-v2 proposed. It was relaxed in ωB97X-D3(BJ), in PySCF.", "cross_section": "The binary-encounter-Bethe (BEB) model of Kim and Rudd (Phys. Rev. A 50, 3954), a formula with no fitted constant, on the binding and kinetic energies of Hartree–Fock orbitals from PySCF 2.15.1. Those are in def2-TZVP. The level with the largest share (100%) of the orbital that ωB97X-D3(BJ)'s ion lacks is moved to ωB97M-V's vertical ionisation energy, as is any that lies above that, and the others keep Hartree–Fock's energies, which are often too deep. The rates depend strongly on those levels, so they're rougher than the peak. It's the total over all the ions that a collision gives, but leaves out excitation followed by autoionisation. Orbitals of like energies are listed together.", "on_G₀W₀'s_levels": "The same sum, on ωB97X-D3(BJ)'s orbitals in that basis, with their binding energies from PySCF's G₀W₀ (density-fitted, by analytic continuation), and with no level moved. Each estimates a band of the photoelectron spectrum, without spin–orbit coupling, though beyond about 20 eV a real band often breaks up into satellites. Levels that DFT puts deeper than 40 eV only keep DFT's energies, and are marked so. A level's make-up is Löwdin's, in the free atoms' orbitals. Each spin has levels of its own, which only roughly stand for the ion's multiplets.", "dipole_and_polarisability": "ωB97M-V without its VV10 term, in PySCF, with all electrons in x2c-TZVPPall and diffuse functions. The polarisability is the electronic part alone, from the dipole in small static fields."}, "checks_against_measurements": ["On 13 measured peak cross sections of main-group molecules (etchants, CO2 and halides of Si, Ga, Ge and Sn), BEB on Hartree–Fock's levels is off by a mean of 1.54 Å² (20.6%), and it misses the limits that were set beforehand (20% in values, 50% in their differences, and 85% of those with the right sign). Its mean signed error is -9.8%, and its largest is 3.71 Å². Its differences between related molecules are 38% off, and 10 of the 11 that are clearly not zero have the right sign. On those 13, BEB on G₀W₀'s levels is off by 22.7%, and misses the limits too. On 7 more (alcohols, oxides of nitrogen and C2H2), which are too few to judge, the two are off by 12.5% and 20.6%, or 16.1% and 19.5% with a rough value for SiMe4.", "The rates, and the cross sections away from the peak, aren't checked.", "On 240 measured photoelectron bands up to 20 eV, of 50 small closed-shell molecules with no metal (matched in order), G₀W₀ is off by a mean of 0.24 eV (1.6%) and at most 1.0 eV, which passes the limit of 3% that was set beforehand. On 58 measured first bands of closed shells, many with heavy atoms, G₀W₀ is off by a mean of 0.15 eV (1.3%) and at most 0.5 eV, which passes the limit of 3% that was set beforehand. Radicals' aren't checked.", "On 16 measured polarisabilities (of hydrides, halides, three metallocenes and OsO4), ωB97M-V is off by a mean of 0.31 Å³ (3.6%), which passes the limit of 6% that was set beforehand, as do its trends. It had no case like this one, so this counts as unchecked."], "vertical_ionisation_energy_eV": {"ωB97M-V": 6.03, "PBE0-D3(BJ)": 6.26, "r²SCAN-D4": 6.35, "B2GP-PLYP-D3(BJ)": 6.06, "CCSD(T)": 6.1}, "Hartree–Fock_orbitals_[binding_eV,kinetic_eV,electrons]": [[6.5, 19.1, 1, "moved to the ionisation energy"], [11.8, 19.8, 2], [13.6, 28.8, 1], [14.0, 31.3, 1], [18.6, 35.4, 1], [19.5, 32.9, 1], [19.9, 36.4, 4], [34.2, 49.6, 2], [205.1, 296.7, 2], [425.9, 601.8, 2]], "BEB_cross_section_Å²": {"8 eV": 0.604, "10 eV": 1.13, "12 eV": 1.55, "15 eV": 2.38, "20 eV": 3.55, "30 eV": 5.35, "50 eV": 6.55, "70 eV": 6.64, "100 eV": 6.24, "200 eV": 4.75, "500 eV": 2.71, "1000 eV": 1.63}, "its_peak": {"eV": 62, "Å²": 6.67}, "BEB_rate_coefficient_for_Maxwellian_electrons_m³_per_s": {"kT = 2 eV": {"value": 1.3e-15, "with_the_methods'_highest_and_lowest_ionisation_energies": [1e-15, 1.3e-15]}, "kT = 3 eV": {"value": 5.1e-15, "with_the_methods'_highest_and_lowest_ionisation_energies": [4.3e-15, 5.1e-15]}, "kT = 5 eV": {"value": 1.8e-14, "with_the_methods'_highest_and_lowest_ionisation_energies": [1.6e-14, 1.8e-14]}, "kT = 10 eV": {"value": 6.3e-14, "with_the_methods'_highest_and_lowest_ionisation_energies": [5.9e-14, 6.3e-14]}}, "on_G₀W₀'s_levels": {"G₀W₀_levels_[binding_eV,kinetic_eV,electrons,make-up]": [[6.1, 19.6, 1, "86% B 2p"], [11.2, 20.1, 1, "53% H 1s, 42% B 2p"], [11.5, 20.3, 1, "51% H 1s, 43% B 2p"], [12.8, 29.7, 1, "42% H 1s, 21% N 2p"], [13.2, 31.2, 1, "38% H 1s, 25% N 2p"], [17.3, 35.8, 1, "57% N 2p, 23% B 2s"], [17.7, 34.5, 1, "52% N 2p, 27% B 2s"], [19.1, 37.2, 4, "66% N 2p, 29% H 1s"], [30.4, 50.5, 2, "60% N 2s, 31% H 1s"], [184.8, 296.3, 2, "99% B 1s", "DFT's"], [394.6, 601.4, 2, "100% N 1s", "DFT's"]], "BEB_cross_section_Å²": {"8 eV": 0.557, "10 eV": 1.07, "12 eV": 1.53, "15 eV": 2.45, "20 eV": 3.77, "30 eV": 5.67, "50 eV": 6.94, "70 eV": 7.02, "100 eV": 6.59, "200 eV": 5.0, "500 eV": 2.85, "1000 eV": 1.71}, "its_peak": {"eV": 62, "Å²": 7.05}, "BEB_rate_coefficient_for_Maxwellian_electrons_m³_per_s": {"kT = 2 eV": 1.2e-15, "kT = 3 eV": 5e-15, "kT = 5 eV": 1.9e-14, "kT = 10 eV": 6.6e-14}, "agreement": "Its first level, at 6.11 eV, is 1% above ωB97M-V's vertical ionisation energy. Its peak is 6% above that on Hartree–Fock's levels, and its rate at kT = 3 eV is 2% below theirs."}, "in_ωB97M-V": {"dipole_moment_D": 5.57, "mean_polarisability_Å³": 6.26}, "atoms_in_ωB97X-D3(BJ)_Å": "B 0.000 0.000 0.000; H 0.018 -0.684 -0.987; H -0.212 -0.428 1.102; N -0.906 1.323 -0.263; H -1.903 1.116 -0.347; H -0.793 1.983 0.501; H -0.614 1.785 -1.119", "run_times": ["ωB97X-D3(BJ) relaxations of a neutral species, with its vibrations, and its single points in four functionals and with spin–orbit coupling, and its ions at that structure, its Hartree–Fock orbitals and its dipole in small fields, in PySCF (7 atoms): 117 s on 4 vCPUs (AMD EPYC).", "ωB97X-D3(BJ) single points of a neutral and its cation, with the neutral's Hartree–Fock orbitals and G0W0 levels, in PySCF (7 atoms): 14 s on 4 vCPUs (AMD EPYC)."]}